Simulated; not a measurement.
{"series": "Core levels after adsorption of NMe3 on hydroxylated amorphous oxides", "what_changes": "the oxide", "about": "These values are gathered from the members' own records, and the series may have further members that aren't given here. A pair of members is compared in the methods that have both. The methods disagree on it if two put it in opposite orders, each by more than any stated margin, and it's otherwise too close to tell if one is within that margin. Signs are counted likewise. A percentage is null where the mean size is within the margin. Agreement between methods doesn't show that they're right.", "quantities": [{"quantity": "N 1s binding energy from the clean face's vacuum level, in eV", "methods_and_checks": ["Plane-wave PAW DFT in VASP 6.6.1, as the difference of total energies with and without a core hole, corrected on a surface for the hole's periodic images. Each functional takes the same structure, which r²SCAN+rVV10 in our DFT code relaxed, mostly from a learned potential's proposal. Each element's binding energies are tied to one measured line, so the functionals' agreement on their size shows little, and it's their changes between members that test them. The runs have a frozen core, and on our test molecules r²SCAN's 2p shifts of Al, Si, P and S were on average 6 to 7% larger than all-electron PySCF's, by up to 0.6 eV, and some metals' were off by as large a share or more. A small shift whose initial- and final-state parts nearly cancel can be off by a larger one. A member with unlike atoms of an element gives the sort that its note names. Unless the quantity names an element, that atom can be of another element from one member to the next, as the one that binds comes first. Outside metals each face has its own zero, its vacuum level, so a change of binding energy between faces includes that of their potentials, and spectra wouldn't show it as it stands. Members can differ in their site and coverage, and their own records have the known errors."], "members": [{"member": "amorphous Al₂O₃ with 7.2 OH per nm²", "note": "1s of N in NMe3, bonded to 3 C, and to Al of the surface", "r²SCAN": 405.75, "HSE06": 405.84, "PBEsol": 405.85}, {"member": "amorphous SiO₂ with 4.1 OH per nm²", "note": "1s of N in NMe3 (which has no bond to the surface), bonded to 3 C; its sort is unchecked against measurements", "r²SCAN": 405.9, "HSE06": 405.96, "PBEsol": 406.04}, {"member": "amorphous HfO₂ with 6.7 OH per nm²", "note": "1s of N in NMe3, bonded to 3 C, and to Hf of the surface; its sort is unchecked against measurements", "r²SCAN": 404.65, "HSE06": 404.72, "PBEsol": 404.73}], "agreement": {"margin": 0.1, "all methods": {"on_each_member's_sign": {"agree": 3, "disagree": 0}, "on_each_pair's_order": {"agree": 3, "disagree": 0}}, "HSE06 against r²SCAN": {"on_each_member's_sign": {"agree": 3, "disagree": 0}, "on_each_pair's_order": {"agree": 3, "disagree": 0}, "mean_difference": 0.0733, "mean_absolute_difference_as_percent_of_the_mean_size": 0.0, "mean_absolute_difference_in_changes_between_members_as_percent_of_their_mean_size": 2.4}, "PBEsol against r²SCAN": {"on_each_member's_sign": {"agree": 3, "disagree": 0}, "on_each_pair's_order": {"agree": 3, "disagree": 0}, "mean_difference": 0.107, "mean_absolute_difference_as_percent_of_the_mean_size": 0.0, "mean_absolute_difference_in_changes_between_members_as_percent_of_their_mean_size": 4.8}}}, {"quantity": "shift from free NMe3's N bonded to 3 C, in eV", "methods_and_checks": ["Plane-wave PAW DFT in VASP 6.6.1, as the difference of total energies with and without a core hole, corrected on a surface for the hole's periodic images. Each functional takes the same structure, which r²SCAN+rVV10 in our DFT code relaxed, mostly from a learned potential's proposal. Each element's binding energies are tied to one measured line, so the functionals' agreement on their size shows little, and it's their changes between members that test them. The runs have a frozen core, and on our test molecules r²SCAN's 2p shifts of Al, Si, P and S were on average 6 to 7% larger than all-electron PySCF's, by up to 0.6 eV, and some metals' were off by as large a share or more. A small shift whose initial- and final-state parts nearly cancel can be off by a larger one. A member with unlike atoms of an element gives the sort that its note names. Unless the quantity names an element, that atom can be of another element from one member to the next, as the one that binds comes first. Outside metals each face has its own zero, its vacuum level, so a change of binding energy between faces includes that of their potentials, and spectra wouldn't show it as it stands. Members can differ in their site and coverage, and their own records have the known errors."], "members": [{"member": "amorphous Al₂O₃ with 7.2 OH per nm²", "note": "1s of N in NMe3, bonded to 3 C, and to Al of the surface; counted from free NMe3's N bonded to 3 C", "r²SCAN": 1.0, "HSE06": 1.06, "PBEsol": 0.93}, {"member": "amorphous SiO₂ with 4.1 OH per nm²", "note": "1s of N in NMe3 (which has no bond to the surface), bonded to 3 C; counted from free NMe3's N bonded to 3 C; its sort is unchecked against measurements", "r²SCAN": 1.15, "HSE06": 1.18, "PBEsol": 1.13}, {"member": "amorphous HfO₂ with 6.7 OH per nm²", "note": "1s of N in NMe3, bonded to 3 C, and to Hf of the surface; counted from free NMe3's N bonded to 3 C; its sort is unchecked against measurements", "r²SCAN": -0.1, "HSE06": -0.07, "PBEsol": -0.19}], "agreement": {"margin": 0.1, "all methods": {"on_each_member's_sign": {"agree": 2, "disagree": 0, "too_close_to_tell": 1}, "on_each_pair's_order": {"agree": 3, "disagree": 0}}, "HSE06 against r²SCAN": {"on_each_member's_sign": {"agree": 2, "disagree": 0, "too_close_to_tell": 1}, "on_each_pair's_order": {"agree": 3, "disagree": 0}, "mean_difference": 0.04, "mean_absolute_difference_as_percent_of_the_mean_size": 5.3, "mean_absolute_difference_in_changes_between_members_as_percent_of_their_mean_size": 2.4}, "PBEsol against r²SCAN": {"on_each_member's_sign": {"agree": 2, "disagree": 0, "too_close_to_tell": 1}, "on_each_pair's_order": {"agree": 3, "disagree": 0}, "mean_difference": -0.06, "mean_absolute_difference_as_percent_of_the_mean_size": 8.0, "mean_absolute_difference_in_changes_between_members_as_percent_of_their_mean_size": 5.6}}}, {"quantity": "C 1s binding energy from the clean face's vacuum level, in eV", "methods_and_checks": ["Plane-wave PAW DFT in VASP 6.6.1, as the difference of total energies with and without a core hole, corrected on a surface for the hole's periodic images. Each functional takes the same structure, which r²SCAN+rVV10 in our DFT code relaxed, mostly from a learned potential's proposal. Each element's binding energies are tied to one measured line, so the functionals' agreement on their size shows little, and it's their changes between members that test them. The runs have a frozen core, and on our test molecules r²SCAN's 2p shifts of Al, Si, P and S were on average 6 to 7% larger than all-electron PySCF's, by up to 0.6 eV, and some metals' were off by as large a share or more. A small shift whose initial- and final-state parts nearly cancel can be off by a larger one. A member with unlike atoms of an element gives the sort that its note names. Unless the quantity names an element, that atom can be of another element from one member to the next, as the one that binds comes first. Outside metals each face has its own zero, its vacuum level, so a change of binding energy between faces includes that of their potentials, and spectra wouldn't show it as it stands. Members can differ in their site and coverage, and their own records have the known errors."], "members": [{"member": "amorphous Al₂O₃ with 7.2 OH per nm²", "note": "1s of C in NMe3, bonded to 3 H and N", "r²SCAN": 291.18, "HSE06": 291.23, "PBEsol": 291.09}, {"member": "amorphous SiO₂ with 4.1 OH per nm²", "note": "1s of C in NMe3 (which has no bond to the surface), bonded to 3 H and N; its sort is unchecked against measurements", "r²SCAN": 291.85, "HSE06": 291.87, "PBEsol": 291.81}, {"member": "amorphous HfO₂ with 6.7 OH per nm²", "note": "1s of C in NMe3, bonded to 3 H and N; its sort is unchecked against measurements", "r²SCAN": 290.36, "HSE06": 290.41, "PBEsol": 290.26}], "agreement": {"margin": 0.1, "all methods": {"on_each_member's_sign": {"agree": 3, "disagree": 0}, "on_each_pair's_order": {"agree": 3, "disagree": 0}}, "HSE06 against r²SCAN": {"on_each_member's_sign": {"agree": 3, "disagree": 0}, "on_each_pair's_order": {"agree": 3, "disagree": 0}, "mean_difference": 0.04, "mean_absolute_difference_as_percent_of_the_mean_size": 0.0, "mean_absolute_difference_in_changes_between_members_as_percent_of_their_mean_size": 2.0}, "PBEsol against r²SCAN": {"on_each_member's_sign": {"agree": 3, "disagree": 0}, "on_each_pair's_order": {"agree": 3, "disagree": 0}, "mean_difference": -0.0767, "mean_absolute_difference_as_percent_of_the_mean_size": 0.0, "mean_absolute_difference_in_changes_between_members_as_percent_of_their_mean_size": 4.0}}}, {"quantity": "shift from free NMe3's C bonded to 3 H and N, in eV", "methods_and_checks": ["Plane-wave PAW DFT in VASP 6.6.1, as the difference of total energies with and without a core hole, corrected on a surface for the hole's periodic images. Each functional takes the same structure, which r²SCAN+rVV10 in our DFT code relaxed, mostly from a learned potential's proposal. Each element's binding energies are tied to one measured line, so the functionals' agreement on their size shows little, and it's their changes between members that test them. The runs have a frozen core, and on our test molecules r²SCAN's 2p shifts of Al, Si, P and S were on average 6 to 7% larger than all-electron PySCF's, by up to 0.6 eV, and some metals' were off by as large a share or more. A small shift whose initial- and final-state parts nearly cancel can be off by a larger one. A member with unlike atoms of an element gives the sort that its note names. Unless the quantity names an element, that atom can be of another element from one member to the next, as the one that binds comes first. Outside metals each face has its own zero, its vacuum level, so a change of binding energy between faces includes that of their potentials, and spectra wouldn't show it as it stands. Members can differ in their site and coverage, and their own records have the known errors."], "members": [{"member": "amorphous Al₂O₃ with 7.2 OH per nm²", "note": "1s of C in NMe3, bonded to 3 H and N; counted from free NMe3's C bonded to 3 H and N", "r²SCAN": -0.09, "HSE06": -0.06, "PBEsol": -0.19}, {"member": "amorphous SiO₂ with 4.1 OH per nm²", "note": "1s of C in NMe3 (which has no bond to the surface), bonded to 3 H and N; counted from free NMe3's C bonded to 3 H and N; its sort is unchecked against measurements", "r²SCAN": 0.58, "HSE06": 0.58, "PBEsol": 0.53}, {"member": "amorphous HfO₂ with 6.7 OH per nm²", "note": "1s of C in NMe3, bonded to 3 H and N; counted from free NMe3's C bonded to 3 H and N; its sort is unchecked against measurements", "r²SCAN": -0.91, "HSE06": -0.88, "PBEsol": -1.02}], "agreement": {"margin": 0.1, "all methods": {"on_each_member's_sign": {"agree": 2, "disagree": 0, "too_close_to_tell": 1}, "on_each_pair's_order": {"agree": 3, "disagree": 0}}, "HSE06 against r²SCAN": {"on_each_member's_sign": {"agree": 2, "disagree": 0, "too_close_to_tell": 1}, "on_each_pair's_order": {"agree": 3, "disagree": 0}, "mean_difference": 0.02, "mean_absolute_difference_as_percent_of_the_mean_size": 3.8, "mean_absolute_difference_in_changes_between_members_as_percent_of_their_mean_size": 2.0}, "PBEsol against r²SCAN": {"on_each_member's_sign": {"agree": 2, "disagree": 0, "too_close_to_tell": 1}, "on_each_pair's_order": {"agree": 3, "disagree": 0}, "mean_difference": -0.0867, "mean_absolute_difference_as_percent_of_the_mean_size": 16.5, "mean_absolute_difference_in_changes_between_members_as_percent_of_their_mean_size": 4.0}}}, {"quantity": "shift from the substrate's own line, of a surface atom that the species has changed, in eV", "methods_and_checks": ["Plane-wave PAW DFT in VASP 6.6.1, as the difference of total energies with and without a core hole, corrected on a surface for the hole's periodic images. Each functional takes the same structure, which r²SCAN+rVV10 in our DFT code relaxed, mostly from a learned potential's proposal. Each element's binding energies are tied to one measured line, so the functionals' agreement on their size shows little, and it's their changes between members that test them. The runs have a frozen core, and on our test molecules r²SCAN's 2p shifts of Al, Si, P and S were on average 6 to 7% larger than all-electron PySCF's, by up to 0.6 eV, and some metals' were off by as large a share or more. A small shift whose initial- and final-state parts nearly cancel can be off by a larger one. A member with unlike atoms of an element gives the sort that its note names. Unless the quantity names an element, that atom can be of another element from one member to the next, as the one that binds comes first. Outside metals each face has its own zero, its vacuum level, so a change of binding energy between faces includes that of their potentials, and spectra wouldn't show it as it stands. Members can differ in their site and coverage, and their own records have the known errors."], "members": [{"member": "amorphous Al₂O₃ with 7.2 OH per nm²", "note": "2p3/2 of surface Al bonded to 5 O, and to N of the species", "r²SCAN": 0.58, "HSE06": 0.61, "PBEsol": 0.55}, {"member": "amorphous HfO₂ with 6.7 OH per nm²", "note": "4f7/2 of surface Hf bonded to 6 O, and to N of the species; its sort is unchecked against measurements", "r²SCAN": 0.25, "HSE06": 0.27, "PBEsol": 0.22}], "agreement": {"margin": 0.1, "all methods": {"on_each_member's_sign": {"agree": 2, "disagree": 0}, "on_each_pair's_order": {"agree": 1, "disagree": 0}}, "HSE06 against r²SCAN": {"on_each_member's_sign": {"agree": 2, "disagree": 0}, "on_each_pair's_order": {"agree": 1, "disagree": 0}, "mean_difference": 0.025, "mean_absolute_difference_as_percent_of_the_mean_size": 6.0, "mean_absolute_difference_in_changes_between_members_as_percent_of_their_mean_size": 3.0}, "PBEsol against r²SCAN": {"on_each_member's_sign": {"agree": 2, "disagree": 0}, "on_each_pair's_order": {"agree": 1, "disagree": 0}, "mean_difference": -0.03, "mean_absolute_difference_as_percent_of_the_mean_size": 7.2, "mean_absolute_difference_in_changes_between_members_as_percent_of_their_mean_size": 0.0}}}]}